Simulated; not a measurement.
{"formula": "Nb2Se3", "space_group": "C2/m", "property": "magnetic ground state among collinear orders", "method": {"name": "r²SCAN", "program": "dft", "known_error": "On metals with no moment on V to Ni or in an f shell in our tests, it told rightly whether a magnet has a net moment or is an antiferromagnet in 4 of 7, gave moments to 7 of 18 that have no magnetic order, and made weak magnets' moments several times too large. Its competing phases and elements may have used one too. Put on one zero, their energies agreed within 0.13 meV per atom in nine of ten, but about one magnetic run in fifty ended in another state."}, "notes": ["The moments are spins alone, and a site's is that within a sphere whose radius is about 0.4 of its atom's shortest bond.", "A label such as Nb1 counts that element's sites, in the structure's order."], "caution": "Some of these results are doubtful; see the notes after them.", "structure": {"cell": {"a": 14.25, "b": 3.464, "c": 10.039, "beta": 123.05}, "sites": [["Nb", "4i", 0.1645, 0, 0.3776], ["Nb", "4i", 0.2548, 0, 0.1289], ["Se", "4i", 0.0954, 0, 0.8298], ["Se", "4i", 0.3699, 0, 0.4609], ["Se", "4i", 0.3767, 0, 0.8468]], "relaxed_in": "r²SCAN", "starting_structure": "a calculated one from the Alexandria database"}, "values": {"magnetic_order": "ferromagnetic", "kind_of_order_is_decided_in_this_method": false, "net_moment_μB_per_formula_unit": 0.1, "magnetisation_T": 0.011, "site_moments_μB": {"Nb1": 0.08}, "spin_polarisation_at_fermi_level_percent": -14, "list_of_orders": [{"order": "parallel spins", "energy_meV_per_magnetic_atom": 0}, {"order": "no moments", "energy_meV_per_magnetic_atom": 1.5}]}, "ground_state": {"method": "r²SCAN", "program": "dft", "energy_above_hull_meV_per_atom": 38}, "notes_on_the_results": {"notes": ["By their coarse meshes of k-points, the list's energies can be several meV off.", "The polarisation is averaged over about 0.1 eV, and is negative since it favours the minority spin.", "The magnetic order is undecided, since the lowest states are too close to rank with confidence. The values are for one of them. DFT often gives a metal weak moments that the real one lacks, so this one's may not be real.", "No state is clearly lower than this one, of those found from seven collinear starts. The list's distances and energies, per magnetic atom, are from rougher runs with fewer k-points, on the structure relaxed from parallel spins. With the two compared states relaxed and with the full k-points, the best other state lies 0.7 meV per magnetic atom higher. One rougher run, whose opposed spins are slight within the atomic spheres, ended 1.1 meV per magnetic atom below parallel spins, and isn't counted among the other states. The atoms that count as magnetic here are half of the Nb."]}}